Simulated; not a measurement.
{"formula": "Pb3BiV3O12", "space_group": "Cc", "property": "the gap in a hybrid whose exact exchange follows the crystal's screening at every distance", "method": {"name": "a range-separated dielectric-dependent hybrid, starting from the crystal as relaxed in r²SCAN", "program": "dft", "run_in": "DD-RSH-CAM with spin–orbit coupling", "in_general": "DD-RSH-CAM (Chen et al., 2018, Phys. Rev. Materials 2, 073803) has full exact exchange at short range, and at long range a share 1/ε∞, by r²SCAN. Elements beyond Ni bring spin–orbit coupling, except beside some lanthanides. Zero-point motion is omitted. On 37 semiconductors without O or Cu, at measured cells, its mean error was 0.16 eV, and plain HSE06's 0.22. Many oxides' gaps are 0.5 to 1 eV too wide. The DFT code gives the permittivity, the screening and the levels. Our own scripts fit the range, and find the band edges, taking levels between the k-mesh's points from a like hybrid of shorter range.", "caveats": ["Where a band edge is made of d levels whose shell isn't full, DD-RSH-CAM's gap can be far too wide: by 1 to 3 eV in the monoxides from MnO to NiO (Liu et al., 2020, J. Phys.: Condens. Matter 32, 015502). In our tests it is 0.7 eV too wide in TiO₂, whose shell is empty, and in LiCoO₂, whose cobalt has no moment, it is 6.5 eV where HSE06 gives 4.2.", "The real crystal is cubic, with Pb and Bi mixed on one site. This is an ordered model of it."]}, "notes": ["The DFT code calculated the crystal as relaxed in r²SCAN, with no atom moved, and made its orbitals self-consistent in the dielectric-dependent hybrid DD-RSH-CAM. Here its share of exact exchange falls from 100% at short range to 21.7% at long range, and the rest is PBE's. The share is half way down when two electrons are 0.38 Å apart.", "Where a band edge is made of d levels whose shell isn't full, DD-RSH-CAM's gap can be far too wide: by 1 to 3 eV in the monoxides from MnO to NiO (Liu et al., 2020, J. Phys.: Condens. Matter 32, 015502). In our tests it is 0.7 eV too wide in TiO₂, whose shell is empty, and in LiCoO₂, whose cobalt has no moment, it is 6.5 eV where HSE06 gives 4.2."], "values": {"band_gap_by_DD-RSH-CAM_in_eV": 4.41, "excess_of_the_least_direct_gap_over_the_band_gap_by_DD-RSH-CAM_in_eV": 0.17, "electronic_permittivity_by_r²SCAN": 4.61, "inverse_range_of_the_screening_in_Å⁻¹": 1.25}, "structure": {"cell": {"a": 10.793, "b": 15.259, "c": 9.339, "beta": 125.29}, "sites": [["Pb", "4a", 0, -0.0011, 0], ["Pb", "4a", 0.0828, 0.4217, 0.3463], ["Pb", "4a", 0.0958, 0.2506, 0.6848], ["Bi", "4a", 0.3375, 0.1646, 0.3456], ["V", "4a", 0.2526, 0.3719, 0.0987], ["V", "4a", 0.3135, 0.0628, 0.9693], ["V", "4a", 0.4429, 0.3104, 0.7148], ["O", "4a", 0.0514, 0.1165, 0.1912], ["O", "4a", 0.068, 0.3469, 0.9228], ["O", "4a", 0.1491, 0.0799, 0.7709], ["O", "4a", 0.2529, 0.3288, 0.5703], ["O", "4a", 0.2594, 0.4041, 0.2769], ["O", "4a", 0.2826, 0.0776, 0.1304], ["O", "4a", 0.3141, 0.4564, 0.037], ["O", "4a", 0.3626, 0.2798, 0.1536], ["O", "4a", 0.3806, 0.0427, 0.4876], ["O", "4a", 0.4449, 0.1335, 0.9941], ["O", "4a", 0.4794, 0.2067, 0.6742], ["O", "4a", 0.4879, 0.3211, 0.9214]], "relaxed_in": "r²SCAN", "starting_structure": "a calculated one from the Materials Project"}, "notes_on_the_results": {"notes": ["The share at long range is the inverse of the electronic permittivity, which by perturbation theory in r²SCAN is 4.61, the mean of the principal values 4.58, 4.60 and 4.64.", "The inverse range, μ = 1.25 Å⁻¹, is fitted to the screening, as calculated at 1432 wavevectors in the random-phase approximation on r²SCAN's bands.", "Band gap in DD-RSH-CAM, with spin–orbit coupling: 4.41 eV, indirect, from the zone-boundary point k = (1, 0, −0.5) to a point near k = (0.33, 1, −0.08). The least direct gap is 4.58 eV, at a point near k = (0.03, 1, −0.43). Without the coupling the band gap is 4.78 eV. The change that the coupling makes was found on a coarser k-mesh. Here k is in the reciprocal axes of the conventional cell."]}, "run_times": {"this_calculation": ["r²SCAN DFPT permittivity and Born charges with their ground state (38 atoms, 3×3×3 k-mesh, further k-points of its own for the field's response): 60 s on 16 vCPUs (AMD EPYC).", "RPA@r²SCAN dielectric matrix at one q-point with its ground state (38 atoms, 1 k-point, 2,619 empty bands, 100 eV screening cutoff): 65 s on 16 vCPUs (AMD EPYC).", "DD-RSH-CAM single point (38 atoms, 3×3×3 k-mesh): 4.3 min on 32 vCPUs (AMD EPYC).", "DD-RSH-CAM single point (38 atoms, 8 k-points): 2.7 min on 16 vCPUs (AMD EPYC).", "DD-RSH-CAM's screened stand-in single point with band energies (38 atoms, 3×3×3 k-mesh, bands at 7 k-points): 5.9 min on 32 vCPUs (AMD EPYC).", "DD-RSH-CAM's screened stand-in single point with band energies (38 atoms, 8 k-points, bands at 5 k-points): 8.8 min on 16 vCPUs (Intel Xeon).", "r²SCAN+SOC single point with band energies (38 atoms, 16 k-points, with a search for the band edges over many further k-points): 61 s on 16 vCPUs (AMD EPYC).", "DD-RSH-CAM+SOC single point (38 atoms, 8 k-points): 26 min on 32 vCPUs (Intel Xeon).", "DD-RSH-CAM's screened stand-in+SOC single point with band energies (38 atoms, 8 k-points, bands at 4 k-points): 3.4 h on 8 vCPUs (AMD EPYC).", "Together these used 50 vCPU-hours."]}}